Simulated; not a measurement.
{"formula": "Pt9InGa2", "space_group": "P4/mmm", "property": "relaxed structure and formation energy", "method": {"name": "r²SCAN", "program": "our DFT code", "known_error": "On alloys and other crystals with few anions or none in our tests, it missed measured formation enthalpies by 0.05 eV per atom and volumes by 1.5% on average. Its competing phases and elements may have used any of our builds. Put on one zero, their energies agreed within 0.13 meV per atom in nine of ten, but about one magnetic run in fifty ended in another state."}, "notes": ["A learned potential took the relaxation's first steps, and DFT finished it. No distortion of lower symmetry was looked for, except any that an order of spins or orbitals brings, so the crystal may be unstable against one.", "The values with spin–orbit coupling rest on a further run, with no atom moved. All the others leave it out. In our tests on six compounds, our DFT code and VASP differed by 0.01 eV per atom on average in the coupling's effect on the formation energy.", "The hull is built from a list of measured and predicted phases of these elements, in the same method. Most of those were relaxed by a learned potential and then loosely by DFT, which in a few left the potential's cell as it was.", "In our tests the cohesive energies of 22 transition metals missed by 0.4 eV per atom on average, and a compound carries its elements' errors in proportion.", "The states at the Fermi level are averaged over about 0.1 eV.", "A label such as Pt1 counts that element's sites, in the structure's order.", "The formation energy is relative to fcc Pt, tetragonal In and α-Ga.", "Our list of phases has no other structure of this formula, so none was compared."], "structure": {"cell": {"a": 3.947, "c": 11.822}, "sites": [["Pt", "1a", 0, 0, 0], ["Pt", "2e", 0, 0.5, 0.5], ["Pt", "2g", 0, 0, 0.3375], ["Pt", "4i", 0, 0.5, 0.175], ["In", "1c", 0.5, 0.5, 0], ["Ga", "2h", 0.5, 0.5, 0.3355]], "relaxed_in": "r²SCAN", "before_relaxation": {"source": "a calculated one from the Alexandria database", "space_group": "P4/mmm", "cell": {"a": 3.984, "c": 11.928}, "sites": [["Pt", "1a", 0, 0, 0], ["Pt", "2e", 0, 0.5, 0.5], ["Pt", "2g", 0, 0, 0.3375], ["Pt", "4i", 0, 0.5, 0.1749], ["In", "1c", 0.5, 0.5, 0], ["Ga", "2h", 0.5, 0.5, 0.3354]]}}, "values": {"formation_energy_eV_per_atom": -0.447, "energy_above_hull_meV_per_atom": 17, "cohesive_energy_eV_per_atom": 5.38, "band_gap_eV": 0.0, "states_at_fermi_level_per_eV_per_atom": 0.7, "unenhanced_sommerfeld_coefficient_mJ_per_K2_per_mol_of_atoms": 1.64, "density_g_per_cm3": 18.12, "volume_Å3_per_atom": 15.35, "magnetic_order": "none", "formation_energy_with_spin_orbit_eV_per_atom": -0.421, "band_gap_with_spin_orbit_eV": 0.0, "states_at_fermi_level_with_spin_orbit_per_eV_per_atom": 0.64, "dimensions_of_bonding": 3, "is_polar": false, "nearest_neighbours_Å": {"Pt–Ga": 2.74, "Pt–Pt": 2.75, "Pt–In": 2.79}, "neighbours": {"Pt1": "4 In at 2.79 Å and 8 Pt at 2.86 Å [cuboctahedron]", "Pt2": "8 Pt (4 at 2.75 and 4 at 2.79 Å) and 4 Ga at 2.77 Å [cuboctahedron]", "Pt3": "8 Pt at 2.75 Å and 4 Ga at 2.79 Å [cuboctahedron]", "Pt4": "2 Ga at 2.74 Å, 8 Pt (2 at 2.75, 4 at 2.79 and 2 at 2.86 Å) and 2 In at 2.86 Å [cuboctahedron]", "In": "12 Pt (4 at 2.79 and 8 at 2.86 Å) [cuboctahedron]", "Ga": "12 Pt (4 at 2.74, 4 at 2.77 and 4 at 2.79 Å) [cuboctahedron]"}, "shortest_distances_of_other_pairs_Å": {"Ga–Ga": 3.89, "In–In": 3.95, "In–Ga": 3.97}, "lowest_mixture_of_other_formulas": [{"formula": "Pt3Ga", "space_group": "P4/mbm", "share_of_atoms": 0.667, "formation_energy_eV_per_atom": -0.48, "structure_is_from": "the Materials Project"}, {"formula": "Pt3In", "space_group": "Pm-3m", "share_of_atoms": 0.333, "formation_energy_eV_per_atom": -0.433, "structure_is_from": "the Materials Project"}], "energy_above_that_mixture_meV_per_atom": 17}, "notes_on_the_results": {"notes": ["The relaxed crystal is itself among the listed phases, one from Alexandria.", "No lower state came from starting with parallel spins."]}, "run_times": {"relaxation_and_ground_state": ["The learned potential PET-MAD, first guess at the structure, which DFT may not use (12 atoms): 12 s on 4 vCPUs (Intel Xeon).", "Our DFT code, r²SCAN single point, 5 runs (12 atoms): from 13 s (243 k-points, light settings) to 28 s (486 k-points) on 4 vCPUs (Intel Xeon), summing to 1.7 min.", "Our DFT code, r²SCAN relaxation (12 atoms, 196 k-points, 5 steps): 13 s on 16 vCPUs (Intel Xeon).", "Our DFT code, r²SCAN single point with band energies (12 atoms, 256 k-points, bands at 126 k-points): 16 s on 16 vCPUs (Intel Xeon).", "Our DFT code, r²SCAN single point with density of states (12 atoms, 128 k-points, 1,024-point k-mesh for the density of states): 9 s on 16 vCPUs (Intel Xeon).", "Our DFT code, r²SCAN+SOC single point with density of states (12 atoms, 128 k-points, 1,024-point k-mesh for the density of states): 43 s on 16 vCPUs (Intel Xeon).", "Together these used 29 vCPU-minutes."]}}